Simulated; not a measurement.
{"formula": "Y4MgRu3", "space_group": "P4/mmm", "property": "optical response and colour of a metal", "method": {"name": "r²SCAN", "program": "dft", "known_error": "In our tests on 21 metals, its reflectance near 633 nm missed the measured one by 4 percentage points in the median, but by 19 to 28 in copper, TiN and AuAl₂, and in an earlier test by 38 in VN."}, "notes": ["The spectrum is that of independent particles, without local fields or spin–orbit coupling. The free electrons' damping isn't calculated, but taken as 0.1 eV. The transitions between bands are smeared by 0.1 eV, and their lifetimes, which would smooth peaks and dips, are left out.", "A reflectance is a flat surface's at normal incidence, and the colour is that of its mirror reflection in daylight. They and ε are means over polarisations. The film is free-standing and has that mean ε, and the sunlight is AM1.5G. The sphere is far smaller than the wavelength, and a value for a range is a mean over photon energy.", "The lowest plasmon is taken as the first energy at which ε₁ rises through zero with an ε₂ under 2, or under 5 if that zero is sharp. The strongest peak of energy loss can lie far higher. Over 8 eV ε₁ often grazes zero, so the plasmon can be many eV wide, and another zero could have counted. Its energy hasn't been tested against measurement."], "values": {"unscreened_plasma_energy_of_free_electrons_eV": 4.02, "least_unscreened_plasma_energy_over_polarisations_eV": 3.67, "polarisation_of_plasmon_and_onset": "along c", "lowest_plasmon_eV": 11.23, "interband_onset_eV": null, "reflectance_percent": {"450 nm": 42, "550 nm": 48, "633 nm": 54, "650 nm": 54}, "permittivity_at_633_nm": {"ε1": -2.3, "ε2": 17}, "interband_ε2": {"0.5 eV": 72, "0.75 eV": 33, "1 eV": 29, "1.25 eV": 26, "1.5 eV": 20, "2 eV": 16, "3 eV": 12, "5 eV": 8.1}, "plasmonic_quality_−ε1/ε2_at_633_nm": 0.14, "colour_CIELAB": {"L*": 75, "a*": 2, "b*": 8, "C*": 8}, "sunlight_absorbed_by_an_opaque_piece_percent": 43, "daylight_through_a_10_nm_film_percent": 32, "width_of_hyperbolic_range_eV": 0.0, "absorption_of_a_small_sphere_in_water_um2_per_um3": {"400 to 700 nm": 18, "700 to 1350 nm": 6.3}, "mean_interband_ε2_from_800_to_2500_nm": 32}, "structure": {"cell": {"a": 4.866, "c": 7.096}, "sites": [["Y", "4i", 0, 0.5, 0.2672], ["Mg", "1a", 0, 0, 0], ["Ru", "1b", 0, 0, 0.5], ["Ru", "1c", 0.5, 0.5, 0], ["Ru", "1d", 0.5, 0.5, 0.5]], "relaxed_in": "r²SCAN", "starting_structure": "a calculated one from the Alexandria database"}, "ground_state": {"method": "r²SCAN", "program": "dft", "energy_above_hull_meV_per_atom": 43, "magnetic_order": "none"}, "notes_on_the_results": {"notes": ["The free electrons' plasma energy is 4.02 eV (3.7 across c and 4.6 along c). The plasmon is given for light polarised along c, where the crystal conducts best. That polarisation's ε₁ first rises through zero at 1.58 eV, but with an ε₂ of 18 that is too damped to count as a plasmon. The lowest zero that is sharp, or has little loss, is the plasmon at 11.23 eV.", "Up to 8 eV, the mean ε₂ of the transitions between bands has a local peak of 16 at 3.6 eV. For light polarised along c, the ε₂ of the transitions between bands is already over 1 at 0.3 eV, the lowest energy that is looked at, so no onset is given. A clear window, in which it stays under 1 just above the plasmon, is looked for only where the plasmon lies under 5 eV.", "The absorption of a small sphere of it in water has no strong, clear peak between 0.5 and 5 eV, but rises to 66 μm² per μm³ by 5 eV. The sphere's plasmon needs ε₁ near −3.5 and a small ε₂.", "From 2.31 eV to 2.54 eV, ε₁ is negative for one polarisation and positive for another, and that is the widest of several such stretches. But to count as hyperbolic it has to be larger in size than ε₂ in both, and no such range is 0.05 eV wide. Within that stretch it comes nearest at 2.43 eV, where ε is 1.1 + 13i across c and −0.95 + 11i along c."]}, "run_times": {"this_property": ["r²SCAN single point with independent-particle optics (8 atoms, 384 k-points, 192-point k-mesh for the optics, 136 bands, k·p interpolation between the k-points): 78 s on 4 vCPUs (AMD EPYC)."]}}